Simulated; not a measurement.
{"formula": "C6H20CoN2O12", "space_group": "P-1", "property": "magnetic ground state among collinear orders", "method": {"name": "r²SCAN+U+rVV10 (U = 2.3 eV on Co)", "program": "dft", "known_error": "On oxides and halides with a U in our tests, it told rightly whether a magnet has a net moment or is an antiferromagnet in 158 of 184, missed measured ordered moments by 0.3 μB on average, and gave an order to 10 of 11 that really have none. Its competing phases and elements may have used any of our builds. Put on one zero, their energies agreed within 0.13 meV per atom in nine of ten, but about one magnetic run in fifty ended in another state."}, "notes": ["The moments are spins alone, and a site's is that within a sphere whose radius is about 0.4 of its atom's shortest bond.", "In our tests on oxides, the gap in r²SCAN with a U missed measured ones by 0.5 eV on average, and was about as often too wide as too narrow."], "caution": "Some of these results are doubtful; see the notes after them.", "values": {"magnetic_order": "ferromagnetic", "kind_of_order_is_decided_in_this_method": false, "net_moment_μB_per_formula_unit": 3.0, "magnetisation_T": 0.11, "site_moments_μB": {"Co": 2.62}}, "structure": {"cell": {"a": 6.763, "b": 7.052, "c": 7.157, "alpha": 92.02, "beta": 74.97, "gamma": 90.68}, "sites": [["N", "2i", 0.1745, 0.2689, 0.5001], ["H", "2i", 0.0815, 0.2555, 0.6405], ["H", "2i", 0.083, 0.2553, 0.4064], ["H", "2i", 0.2431, 0.4014, 0.4887], ["H", "2i", 0.2517, 0.2675, 0.0363], ["H", "2i", 0.2807, 0.1615, 0.4655], ["H", "2i", 0.3183, 0.9683, 0.2118], ["H", "2i", 0.3472, 0.8334, 0.3743], ["H", "2i", 0.3893, 0.1131, 0.8831], ["H", "2i", 0.3918, 0.5029, 0.7974], ["H", "2i", 0.4453, 0.7356, 0.8673], ["Co", "1a", 0, 0, 0], ["C", "2i", 0.1781, 0.6224, 0.0514], ["C", "2i", 0.2374, 0.7247, 0.6949], ["C", "2i", 0.3216, 0.6393, 0.8509], ["O", "2i", 0.0792, 0.7693, 0.1312], ["O", "2i", 0.1181, 0.8656, 0.7337], ["O", "2i", 0.1667, 0.4691, 0.1352], ["O", "2i", 0.279, 0.1296, 1.0043], ["O", "2i", 0.2987, 0.6528, 0.5265], ["O", "2i", 0.4051, 0.945, 0.2978]], "relaxed_in": "r²SCAN+U+rVV10 (U = 2.3 eV on Co)", "starting_structure": "a measured one from the Crystallography Open Database"}, "ground_state": {"method": "r²SCAN+U+rVV10", "program": "dft", "energy_above_hull_meV_per_atom": 42}, "notes_on_the_results": {"notes": ["The lowest orders that were compared lie within 1 meV per magnetic atom of each other, so in this method the crystal would order only below about 10 K, if at all, unless other pairs of spins couple more strongly.", "Its volume ends 6% smaller than in the measured structure from which it began. The calculation leaves out thermal and zero-point expansion.", "The magnetic order is undecided, since the lowest states are too close to rank with confidence. One of them has opposed spins and no net moment, and the values are for another.", "This is the lowest state found from nine collinear starts. With the full k-points, and relaxed only where that promised a gain, the best other state, in which the share of Co–Co pairs that are opposed is all at 6.76 Å, none at 7.05 Å and all at 7.16 Å, lies within 0.1 meV per Co of it.", "The electrons with a U may settle in several states, and this is the lowest that a search found in this cell."]}}